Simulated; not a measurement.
{"formula": "La3SbS6", "space_group": "Cmc2_1", "property": "large polarons", "method": {"name": "r²SCAN+rVV10, by Fröhlich's model and Feynman's solution of it, from the band masses, the Born charges and the vibrations at Γ, with the response to a field in r²SCAN", "program": "dft", "known_error": "In our tests on six simple semiconductors and halides, the electrons' coupling lay within 20% of the value that follows from measurements in five (listed by Devreese, arXiv:cond-mat/0004497) and was half of it in CuCl (whose measured phonon we took from memory), and holes, edges of d or f bands and compounds of Pb, Bi or Po weren't tested."}, "notes": ["Spin–orbit coupling is left out. Where an edge is made of the levels of Sb, other than s levels, it can change that carrier's mass severalfold, and the other values change with the mass.", "Masses are in electron masses, at the polar phonons' energy from each band edge, and α is the Fröhlich coupling. The model leaves out short-range forces, which can trap a carrier whatever its α.", "Here k is in the reciprocal vectors of the cell that is given.", "The remaining notes are on the crystal's structure and ground state.", "The gap in r²SCAN+rVV10 is typically 20 to 30% too narrow, by our tests."], "caution": "Some of these results are doubtful; see the notes after them.", "structure": {"cell": {"a": 11.065, "b": 13.846, "c": 7.078}, "sites": [["La", "4a", 0, 0.0998, 0], ["La", "8b", 0.186, 0.3979, 0.0814], ["Sb", "4a", 0, 0.326, 0.6091], ["S", "4a", 0, 0.2699, 0.2306], ["S", "4a", 0, 0.4849, 0.8358], ["S", "8b", 0.162, 0.2412, 0.7846], ["S", "8b", 0.1638, 0.024, 0.2892]], "relaxed_in": "r²SCAN+rVV10", "starting_structure": "a calculated one from the Alexandria database"}, "values": {"electron_frohlich_coupling": null, "electron_polaron_binding_meV": null, "electron_polaron_mass_m_e": null, "hole_frohlich_coupling": null, "hole_polaron_binding_meV": null, "hole_polaron_mass_m_e": null, "mean_longitudinal_polar_phonon_meV": null}, "ground_state": {"method": "r²SCAN+rVV10", "program": "dft", "energy_above_hull_meV_per_atom": 49, "magnetic_order": "none"}, "notes_on_the_results": {"notes": ["A vibration at Γ is imaginary, at 41i cm⁻¹, so the crystal would distort. That vibration's kinetic energy is 61% Sb and 34% S.", "ε∞ is 6.99. What follows is for the undistorted crystal, and leaves out any vibration that stays imaginary with the long wave's own field. By the others, 1/ε∞ − 1/ε₀, as a mean over directions, is 0.0953. The longitudinal polar modes that screen most lie between 18 and 42 meV. Of all this, only ε∞ counts as a value.", "Electrons, at a point near k = (0, 0, 0.24): the conductivity mass is 1.1, and α uses ⟨√m⟩² = 1.2. Summed over the polar modes, α is 2.18, and with a mean phonon of 31 meV the length √(ħ/2mω) is 10.3 Å. The polaron is bound by 70.3 meV, and its mass is 1.7. At 0.22 Å⁻¹ from this edge the band is still within 0.04 eV of it, where even the heaviest fitted mass would put it 0.12 eV away. So the band is flatter along that way than the model takes it to be, or has another valley there, and these carriers' values are rough. None of these numbers for the electrons counts as a value, since the crystal would distort.", "Holes, at a point near k = (0.07, 1, 0.22): the conductivity mass is 1.5, and α uses ⟨√m⟩² = 1.8. Summed over the polar modes, α is 2.66, and with a mean phonon of 32 meV the length √(ħ/2mω) is 8.3 Å. The polaron is bound by 87.0 meV, and its mass is 3.1. With the band's anisotropy, the coupling is taken to add to the polaron's mass as α = 3.30 would in a round band. By direction and band, the masses run from about 0.74 to 4.0 or more, so one mass stands for them only roughly. None of these numbers for the holes counts as a value, since the crystal would distort, and since in r²SCAN+rVV10 another valley at the zone-boundary point k = (0.5, 0.5, 0), or a flat stretch of the band, lies within 0.05 eV of their edge, and the model leaves that out."]}, "run_times": {"this_property": ["r²SCAN+rVV10 finite-difference Γ-point phonons with their ground state (20 atoms, 32 k-points): 7.8 min on 16 vCPUs (Intel Xeon).", "r²SCAN DFPT permittivity and Born charges with their ground state (20 atoms, 32 k-points, further k-points of its own for the field's response): 2.0 min on 4 vCPUs (Intel Xeon Platinum 8488C).", "r²SCAN+rVV10 single point with band energies, 4 runs (20 atoms, 16 k-points): from 17 s (bands at 16 k-points) to 84 s (bands at 197 k-points) on 16 vCPUs (Intel Xeon), summing to 3.2 min.", "r²SCAN+rVV10 single point with band energies, 2 runs (20 atoms, 16 k-points, bands at 1 k-point): 20 to 30 s each on 4 vCPUs (Intel Xeon).", "Together these used 3.1 vCPU-hours."]}}